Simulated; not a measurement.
{"series": "On surfaces of ZrF₄, a metal atom takes 2 hfac in exchange for the surface's halide", "what_changes": "the face or the site", "about": "These values are gathered from the members' own records, and the series may have further members that aren't given here. A pair of members is compared in the methods that have both. The methods disagree on it if two put it in opposite orders, each by more than any stated margin, and it's otherwise too close to tell if one is within that margin. Signs are counted likewise. A percentage is null where the mean size is within the margin. Agreement between methods doesn't show that they're right.", "quantities": [{"quantity": "the energy to take up the last ligand from its acid, in eV", "methods_and_checks": ["A model of a step in thermal atomic layer etching. Materials and reagents are varied systematically, so this pair needn't be a known or workable etch. Each value is the energy of its equation's right side less the left, so a large positive one is a very unfavourable step. What isn't in square brackets is a gas. Each gas is the one written molecule, though some would condense or form dimers, as those of Al and Ga do strongly. Plane-wave PAW DFT, with no zero-point terms. Learned potentials proposed the structures, r²SCAN+rVV10 converged them, and any other method is a single point on those. RPBE has no dispersion term, so can put a state that dispersion binds, as it does a large adsorbed molecule, far too high. This sort missed our check against the temperatures at which chlorosilanes and TiCl₄ begin to etch fluoride powders, which tests only an order. Over 17 cases, the energy of an atom's whole removal from one flat face in r²SCAN+rVV10 put 28 of 38 like pairs (74%) in the measured order, where the mark was 75% and chance gives 50%. Those cases rest on seven slabs, and no other ligand or sort of surface was tested. With two or more ligands on the atom, one search alone can miss a far lower form. "], "members": [{"member": "amorphous ZrF₄", "note": "[Zr with 1 hfac] + Hhfac → [Zr with 2 hfac] + HF. hfac is hexafluoroacetylacetonate. Its own record lists a doubt.", "r²SCAN+rVV10": -0.52, "HSE06-D3(BJ)": -0.2, "rev-vdW-DF2": -0.13, "RPBE": 1.55, "ωB97M-V": -0.57}, {"member": "β-ZrF₄(-111)", "note": "[Zr with 1 hfac] + Hhfac → [Zr with 2 hfac] + HF. hfac is hexafluoroacetylacetonate.", "r²SCAN+rVV10": 0.12, "HSE06-D3(BJ)": 0.13, "rev-vdW-DF2": 0.18, "RPBE": 1.02, "ωB97M-V": 0.1}, {"member": "β-ZrF₄(100)", "note": "[Zr with 1 hfac] + Hhfac → [Zr with 2 hfac] + HF. hfac is hexafluoroacetylacetonate.", "r²SCAN+rVV10": -0.03, "HSE06-D3(BJ)": 0.17, "RPBE": 1.46, "ωB97M-V": -0.09}, {"member": "β-ZrF₄(100) with one added ZrF₄ unit", "note": "[Zr with 1 hfac] + Hhfac → [Zr with 2 hfac] + HF. It starts from a rebuilt surface, 0.06 eV below the prepared one in r²SCAN+rVV10, in which the Zr atom has 6 F as neighbours. HSE06-D3(BJ), rev-vdW-DF2 and above all RPBE put the prepared surface below the rebuilt one, which shifts their values wherever only one side is rebuilt. With 2 hfac, 1 of the surface's own F has gone to a new site, and that state's energy includes this, on which the methods can differ much. hfac is hexafluoroacetylacetonate.", "r²SCAN+rVV10": -0.55, "HSE06-D3(BJ)": -0.48, "rev-vdW-DF2": -0.38, "ωB97M-V": -0.59}]}, {"quantity": "the energy for the atom to leave with its ligands, in eV", "methods_and_checks": ["A model of a step in thermal atomic layer etching. Materials and reagents are varied systematically, so this pair needn't be a known or workable etch. Each value is the energy of its equation's right side less the left, so a large positive one is a very unfavourable step. What isn't in square brackets is a gas. Each gas is the one written molecule, though some would condense or form dimers, as those of Al and Ga do strongly. Plane-wave PAW DFT, with no zero-point terms. Learned potentials proposed the structures, r²SCAN+rVV10 converged them, and any other method is a single point on those. RPBE has no dispersion term, so can put a state that dispersion binds, as it does a large adsorbed molecule, far too high. This sort missed our check against the temperatures at which chlorosilanes and TiCl₄ begin to etch fluoride powders, which tests only an order. Over 17 cases, the energy of an atom's whole removal from one flat face in r²SCAN+rVV10 put 28 of 38 like pairs (74%) in the measured order, where the mark was 75% and chance gives 50%. Those cases rest on seven slabs, and no other ligand or sort of surface was tested. With two or more ligands on the atom, one search alone can miss a far lower form. "], "members": [{"member": "amorphous ZrF₄", "note": "[Zr with 2 hfac] → [vacancy] + ZrF₂(hfac)₂. Its own record lists a doubt.", "r²SCAN+rVV10": 3.44, "HSE06-D3(BJ)": 2.93, "rev-vdW-DF2": 2.49, "ωB97M-V": 3.44}, {"member": "β-ZrF₄(-111)", "note": "[Zr with 2 hfac] → [vacancy] + ZrF₂(hfac)₂.", "r²SCAN+rVV10": 2.35, "HSE06-D3(BJ)": 2.11, "rev-vdW-DF2": 1.61, "RPBE": -0.73, "ωB97M-V": 2.31}, {"member": "β-ZrF₄(100)", "note": "[Zr with 2 hfac] → [vacancy] + ZrF₂(hfac)₂.", "r²SCAN+rVV10": 3.77, "HSE06-D3(BJ)": 3.16, "rev-vdW-DF2": 2.52, "RPBE": -1.02, "ωB97M-V": 3.81}, {"member": "β-ZrF₄(100) with one added ZrF₄ unit", "note": "[Zr with 2 hfac] → [vacancy] + ZrF₂(hfac)₂. It starts from a rebuilt surface, 0.06 eV below the prepared one in r²SCAN+rVV10, in which the Zr atom has 6 F as neighbours. HSE06-D3(BJ), rev-vdW-DF2 and above all RPBE put the prepared surface below the rebuilt one, which shifts their values wherever only one side is rebuilt. With 2 hfac, 1 of the surface's own F has gone to a new site, and that state's energy includes this, on which the methods can differ much.", "r²SCAN+rVV10": 2.73, "HSE06-D3(BJ)": 2.28, "rev-vdW-DF2": 1.88, "RPBE": -0.53, "ωB97M-V": 2.72}]}, {"quantity": "the energy of the whole removal from this site, in eV", "methods_and_checks": ["A model of a step in thermal atomic layer etching. Materials and reagents are varied systematically, so this pair needn't be a known or workable etch. Each value is the energy of its equation's right side less the left, so a large positive one is a very unfavourable step. What isn't in square brackets is a gas. Each gas is the one written molecule, though some would condense or form dimers, as those of Al and Ga do strongly. Plane-wave PAW DFT, with no zero-point terms. Learned potentials proposed the structures, r²SCAN+rVV10 converged them, and any other method is a single point on those. RPBE has no dispersion term, so can put a state that dispersion binds, as it does a large adsorbed molecule, far too high. This sort missed our check against the temperatures at which chlorosilanes and TiCl₄ begin to etch fluoride powders, which tests only an order. Over 17 cases, the energy of an atom's whole removal from one flat face in r²SCAN+rVV10 put 28 of 38 like pairs (74%) in the measured order, where the mark was 75% and chance gives 50%. Those cases rest on seven slabs, and no other ligand or sort of surface was tested. With two or more ligands on the atom, one search alone can miss a far lower form. "], "members": [{"member": "amorphous ZrF₄", "note": "[surface] + 2 Hhfac → [vacancy] + ZrF₂(hfac)₂ + 2 HF. Its own record lists a doubt.", "r²SCAN+rVV10": 2.56, "HSE06-D3(BJ)": 2.38, "rev-vdW-DF2": 2.18, "ωB97M-V": 2.46}, {"member": "β-ZrF₄(-111)", "note": "[surface] + 2 Hhfac → [vacancy] + ZrF₂(hfac)₂ + 2 HF.", "r²SCAN+rVV10": 2.33, "HSE06-D3(BJ)": 2.07, "rev-vdW-DF2": 1.81, "RPBE": 0.94, "ωB97M-V": 2.23}, {"member": "β-ZrF₄(100)", "note": "[surface] + 2 Hhfac → [vacancy] + ZrF₂(hfac)₂ + 2 HF.", "r²SCAN+rVV10": 3.03, "HSE06-D3(BJ)": 2.75, "rev-vdW-DF2": 2.35, "RPBE": 1.07, "ωB97M-V": 2.98}, {"member": "β-ZrF₄(100) with one added ZrF₄ unit", "note": "[surface] + 2 Hhfac → [vacancy] + ZrF₂(hfac)₂ + 2 HF. It starts from a rebuilt surface, 0.06 eV below the prepared one in r²SCAN+rVV10, in which the Zr atom has 6 F as neighbours. HSE06-D3(BJ), rev-vdW-DF2 and above all RPBE put the prepared surface below the rebuilt one, which shifts their values wherever only one side is rebuilt.", "r²SCAN+rVV10": 1.68, "HSE06-D3(BJ)": 1.19, "rev-vdW-DF2": 1.0, "ωB97M-V": 1.6}]}]}